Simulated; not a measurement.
{"formula": "Y2ZnSe4", "space_group": "Fd-3m", "property": "point defect", "of": {"defect": "Zn vacancy"}, "method": {"name": "HSE06 supercell at one k-point, with the atoms held where r²SCAN+rVV10 left them after a search in PBEsol, and corrected for its size", "program": "VASP 6.6.1, with our DFT code for the band gap and the permittivities, and pydefect 0.10.1 for the correction"}, "notes": ["Charges from +2 to −2 were calculated, in a supercell of 56 atoms whose images lie 11.4 Å apart. There, at one mean-value k-point, away from Γ, VASP relaxed 16 defect structures with PBEsol, and then, with r²SCAN+rVV10, the best at each charge that the defect held. A relaxation stops, often at its first step in the second functional, once it is predicted to gain under 4 meV more in the first or 8 meV in the second, and that gain is counted. One that runs out of steps may have up to 50 meV left. The size correction (after Kumagai and Oba) uses a static permittivity of 14.6.", "At a charge of 0 or above, the vacancy's holes can bond the anions around it in many ways. So further starting structures brought those anions together, or moved one towards the empty site. The most promising new structures, if any, were also relaxed in r²SCAN+rVV10, and count where it finds them clearly lower. A still lower one isn't ruled out.", "The remaining notes are on the crystal's structure and ground state.", "A real form can lie above another if it is made at high pressure or temperature. DFT can also misrank two forms, as r²SCAN puts rutile above anatase, and hcp Co above bcc."], "caution": "Some of these results are doubtful; see the notes after them.", "structure": {"origin_choice": 2, "cell": {"a": 11.412}, "sites": [["Y", "16c", 0, 0, 0], ["Zn", "8b", 0.375, 0.375, 0.375], ["Se", "32e", 0.2492, 0.2492, 0.2492]], "relaxed_in": "r²SCAN+rVV10", "starting_structure": "a calculated one from the Materials Project"}, "values": {"host_band_gap_eV": 1.06, "stable_charges": null, "transition_levels": [{"charges": "+2/-2", "above_valence_band_eV": null, "below_conduction_band_eV": null}]}, "ground_state": {"method": "r²SCAN+rVV10", "program": "our DFT code", "energy_above_hull_meV_per_atom": 47, "magnetic_order": "none"}, "notes_on_the_results": {"notes": ["VASP then ran HSE06 on five of the defect's structures and on the perfect cell, with the atoms held. Those are the states that were stable in r²SCAN or might become so, and the hybrid hasn't tested any other charge. The valence-band top is the perfect cell's highest level, moved by r²SCAN's step from its k-point to the true top, and the gap of 1.1 eV is HSE06's by our DFT code.", "As the Fermi level rises through the gap, the defect's charge seems to go from +2 to −2. (+2/−2) isn't settled: at a charge of 0, its hole might trap itself in so polar a crystal, and no distortion that would trap it was calculated. The charge of +2 may not be stable at all, since the state at a charge of 0 may lie lower.", "Counting from the valence-band top, the study from r²SCAN+rVV10's energies, in the same gap, has (+2/−2) unsettled at 0.20 eV. Not all of that study's levels are settled.", "At a charge of −2, its 4 nearest Se (at first 2.49 Å away) move about 0.05 Å outwards. At a charge of +2, one Se atom nearby moves 3.2 Å, into the empty site, and then has 3 Se at 2.51 Å.", "At a charge of −1, HSE06 leaves a force of 1.4 eV/Å, net of any in the perfect cell, on an atom of a localised state that misses being stable by 0.48 eV, so that state might gain up to some tenths of an eV by relaxing.", "These further numbers aren't settled. By HSE06's own states, at +2, +1, 0, −1 and −2, (0/−1) lies 0.23 eV inside the valence band, and (+2/−2) lies 0.32 eV above the valence-band top.", "At a charge of +2 it has in effect become Se on Zn's site beside a vacancy of Se. No barrier to that change was calculated, so a plain vacancy may persist, with other levels. Only the nearest neighbours are listed, so longer bonds may be left out.", "The remaining notes are on the crystal's structure and ground state.", "Another structure of this formula, one built by analogy with a form of Y₂ZnS₄, in space group Pnma, lies 24 meV per atom below the crystal.", "At its size, the gap in r²SCAN+rVV10 is typically 20 to 40% too narrow, by our tests, and can be under half the real one."], "on_the_method": {"known_error": "This sort of defect wasn't checked systematically, but donors' levels deeper than 0.1 eV were 0.3 eV from measured ones on average, and anion vacancies' 0.5 eV."}}, "run_times": {"this_property": ["Our DFT code, r²SCAN single point, 2 runs (14 atoms): 7 s (3×3×3 k-mesh) and 12 s (5×5×5 k-mesh) on 4 vCPUs (AMD EPYC).", "Our DFT code, r²SCAN single point with band energies, 2 runs (14 atoms, 4×4×4 k-mesh): 11 s (bands at 2 k-points) and 21 s (bands at 32 k-points) on 4 vCPUs (AMD EPYC).", "Our DFT code, HSE06 single point (14 atoms, 4×4×4 k-mesh): 40 s on 16 vCPUs (Intel Xeon).", "Our DFT code, r²SCAN single point with band energies (14 atoms, 4×4×4 k-mesh, bands at 4 k-points): 13 s on 4 vCPUs (Intel Xeon).", "Our DFT code, r²SCAN DFPT Γ-point phonons, permittivity and Born charges with their ground state (14 atoms, 5×5×5 k-mesh, 7×7×7 k-mesh for the density and further k-points of its own for the field's response): 74 s on 16 vCPUs (AMD EPYC).", "pydefect, finite-size charge corrections, 21 runs: 2 to 3 s each on 4 vCPUs, summing to 46 s.", "Its runs, timed or not, include those on the perfect crystal, and the semilocal search for the defect's structures."]}}